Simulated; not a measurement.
{"material": "amorphous Si₀.₉Al₀.₁O₁.₉₅ on Si", "family": "amorphous oxides melted in DFT on cubic channels", "design": {"channel": "Si", "host": "Si", "guest": "Al", "share": 0.1, "nitrogen": 0}, "what": "band alignment of amorphous Si₀.₉Al₀.₁O₁.₉₅ and Si(001), as the mean of 4 stacks", "method": "A stack is periodic, with two abrupt interfaces on Si(001), and has no native oxide, interlayer, hydrogen or fixed charge. The insulator has just enough extra anions to take the electrons of the faces' cut bonds. The insulator was first melted and quenched between the faces by the learned potential PET-MAD. It was melted again by Langevin dynamics in r²SCAN (420 eV, Γ point, steps of 3 fs, every mass set to 25 u), for 3.6 ps at 4500 K, and cooled over 8.1 ps. The channel was held as the potential had left it, and its outer three planes were freed below 1100 K. Then r²SCAN relaxed it for up to about eight steps at one k-point, with the channel's inner planes held, and lined up the two sides by the potentials at their atoms. The insulator's edges are medians over 6 cells of the glass alone, which PET-MAD quenched and r²SCAN relaxed. They are from PBE0 with 1/ε∞ of exact exchange, in one snapshot of PET-MAD's zero-point and 300 K vibrations. The channel's edges are HSE06's at r²SCAN's lattice, with the valence edge raised as spin–orbit coupling raises r²SCAN's. The code is our DFT code, but for the channel's lattice and spin–orbit shift and the glass's ε∞, which are VASP's. The optical permittivity is from r²SCAN in VASP.", "check_against_measurements": {"summary": "This method failed its check, on eight pairs whose measured values were already known, all by internal photoemission in one group. The insulator's conduction edge over the channel's valence edge was 0.46 eV off about its mean miss (root mean square), where 0.35 was asked. The same stacks gave about 0.6 without the DFT melt, and one value for every pair would give 0.22. The edge lay 0.4 eV too low on silicon, on average, with ZrO₂'s 0.9 eV too low, and 0.4 eV too high on Ge and GaAs. Barriers for holes weren't scored. The channel's gap, which the barrier for electrons subtracts, is unchecked, as are the density, the permittivity and the bonds.", "properties": {}}, "caveats": ["The channel's faces keep much of the shape that the potential gave them. In trials, about three quarters of silicon's bonds to the insulator outlasted the DFT melt, and a third of Ge's and GaAs's. A silica-rich glass may melt only in part, as half or more of a silica layer's bonds outlasted it too.", "A stack has a gap if r²SCAN gives it over 0.3 eV at its one k-point. The others are averaged in, and the mean is unsound if they are the majority.", "By our own rule, a cell is partly crystallised if its cations' strongest Bragg peak is over half a perfect crystal's. Glassy ones have 0.15 to 0.4 of it, and some lie between.", "The hybrid's gaps of these glasses can miss those of real films by about 2 eV either way. Silica's is 9.9 eV against a measured 8.9 (Afanas'ev and Stesmans, 2000)."], "against_photoemission": "This very pair wasn't compared. In the check's SiO₂ on Si, without the DFT melt, the insulator's conduction edge over the channel's valence edge is 0.11 eV below the median of 3 series of measurements (whose values span 0.2 eV), and the barrier for holes is 1.13 eV above the median of 5 series of measurements (whose values span 0.5 eV). This design may miss by another amount.", "percent_of_stacks_with_a_gap": 50.0, "channel_gap_ev": 1.117, "values": {"electron_barrier_ev": 3.284, "hole_barrier_ev": 4.917, "insulator_gap_ev": 9.318, "density_g_cm3": 2.259, "optical_permittivity": 2.162}, "standard_errors_of_sampling": {"electron_barrier_ev": 0.358, "hole_barrier_ev": 0.361, "insulator_gap_ev": 0.157, "density_g_cm3": 0.031, "optical_permittivity": 0.019}, "standard_deviation_between_stacks_ev": 0.7, "with_the_glass_edges_from": {"r2scan": {"electron_barrier_ev": 2.059, "hole_barrier_ev": 2.276}, "hse06": {"electron_barrier_ev": 2.296, "hole_barrier_ev": 3.157}, "dielectric_dependent_pbe0_at_rest": {"electron_barrier_ev": 3.369, "hole_barrier_ev": 5.115}}, "partly_crystallised_but_counted_with_the_rest": {"stacks": "0 of 4", "cells_of_the_glass": "0 of 6"}, "without_the_dft_melt": {"electron_barrier_ev": 3.095, "hole_barrier_ev": 5.104}, "definitions": "The barrier for holes is the channel's valence edge less the insulator's, and that for electrons is the insulator's conduction edge less the channel's. By our own rule, the glass's valence edge passes over one filled level for every 20 anions, which in oxides usually puts it 0.2 to 0.7 eV under the highest, and with nitrogen can put it further. Its conduction edge passes over up to as many empty levels that are spread over fewer than ten atoms.", "run_times": ["r²SCAN and HSE06 on the channel's crystal in our DFT code (8 atoms): 26 s on 16 vCPUs (Intel Xeon).", "melt, quench and vibrations of the glass with PET-MAD, 6 runs (118 atoms): 2,426 to 2,746 s each on 4 vCPUs (AMD EPYC).", "r²SCAN relaxation of the glass in our DFT code, 6 runs (118 atoms): 82 to 181 s each on 16 vCPUs (AMD EPYC, Intel Xeon).", "levels of the glass in our DFT code, once with HSE06 and twice with dielectric-dependent PBE0, 6 runs (118 atoms): 219 to 574 s each on 16 vCPUs (AMD EPYC, Intel Xeon).", "melt and quench of the insulator on the channel with PET-MAD, 4 runs (231 atoms): 1,242 to 1,548 s each on 16 vCPUs (AMD EPYC).", "r²SCAN dynamics of the stack in our DFT code, 156 runs (231 atoms): 379 to 3,353 s each on 16 vCPUs (AMD EPYC, Intel Xeon).", "r²SCAN relaxation of the stack in our DFT code, 8 runs (231 atoms): 87 to 292 s each on 16 vCPUs (AMD EPYC, Intel Xeon)."]}